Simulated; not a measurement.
{"formula": "AlPu3S6", "space_group": "Cmc2_1", "property": "orbital make-up of the electronic states", "method": {"name": "r²SCAN, with Löwdin's projections of the states", "program": "our DFT code", "known_error": "In our tests on 61 crystals, our DFT code and VASP agreed within 0.05 eV on a centre and 1 point on a share nine times in ten, but another choice of orbitals often changes a share by 10 to 60% of itself, and typically moves a centre by 0.1 eV, or by 0.3 for an early metal's d and 0.7 for a metal's p."}, "notes": ["Our DFT code projects the states on free atoms' orbitals, made orthogonal by Löwdin's method, and our own script averages over energy, so counts and shares are approximate.", "A shell's centre is the mean energy of the middle 80% of its filled states, over all its element's atoms, and its marks are the means around their 10% and 90% points. Its count includes its share of the bonds, so a formally empty shell has one too.", "Energies are from the valence-band top, and states are counted down to −12 eV, or −17 for Al 3p, Pu 6d and S 3p. A shell may have gaps between its marks, so its centre is a mean and needn't be a level. Weight in a distant band can pull a mark far out, and the centre too.", "In reality the 5f states of Pu are much changed by spin–orbit coupling and by correlation, which are left out, so their figures are only a rough guide.", "The shares of the highest filled and the lowest empty state are means over any states that are degenerate with them. Those within 0.3 eV can differ, since a flatter band nearby can outweigh that state.", "The rest of the states lies in shells that aren't named, such as most elements' outer s, or in no orbital, as between the atoms. Most metals' empty p shells aren't projected on, so their neighbours' counts and shares take in part of that weight.", "The d shell of Pu is wide enough to take in part of the neighbours' states, so its weight in the filled states can be too high.", "The remaining notes are on the crystal's structure and ground state.", "A partly filled 5f shell has several states in r²SCAN, and a calculation can end in one that is up to 0.1 eV per atom above the lowest, with another gap and another ranking of the magnetic orders.", "r²SCAN puts the filled 5f levels of plutonium too high and the empty ones too low, so the real gap may be much wider than r²SCAN's.", "r²SCAN can choose the wrong magnetic order, or give one to a crystal that really has none."], "caution": "The crystal's structure or ground state is in some doubt; see the notes after the results.", "values": {"filled_shells": {"Al 3p": {"electrons_per_atom": 1.6, "centre_eV": null, "lower_mark_eV": null, "upper_mark_eV": -3.1}, "Pu 6d": {"electrons_per_atom": 1.9, "centre_eV": null, "lower_mark_eV": null, "upper_mark_eV": -2.1}, "Pu 5f": {"electrons_per_atom": 5.3, "centre_eV": -0.79, "lower_mark_eV": -2.2, "upper_mark_eV": -0.2}, "S 3p": {"electrons_per_atom": 4.6, "centre_eV": -3.16, "lower_mark_eV": -4.9, "upper_mark_eV": -1.8}}, "shares_within_0.3_eV_of_the_valence_band_top_percent": {"Pu 5f": 92, "S 3p": 5, "Pu 6d": 2, "the rest": 1}, "shares_within_0.3_eV_of_the_conduction_band_bottom_percent": {"Pu 5f": 90, "S 3p": 4, "Pu 6d": 4, "the rest": 2}, "shares_of_the_highest_filled_state_percent": {"Pu 5f": 87, "S 3p": 10, "Pu 6d": 2, "the rest": 1}, "shares_of_the_lowest_empty_state_percent": {"Pu 5f": 92, "Pu 6d": 6, "S 3p": 1, "the rest": 1}}, "structure": {"cell": {"a": 10.853, "b": 13.625, "c": 6.558}, "sites": [["Al", "4a", 0, 0.1961, 0], ["Pu", "4a", 0, 0.3937, 0.3878], ["Pu", "8b", 0.1858, 0.1013, 0.4512], ["S", "4a", 0, 0.042, 0.1311], ["S", "4a", 0, 0.214, 0.6589], ["S", "8b", 0.1601, 0.4779, 0.6698], ["S", "8b", 0.1619, 0.2631, 0.1637]], "relaxed_in": "r²SCAN", "starting_structure": "a calculated one from the Alexandria database"}, "ground_state": {"method": "r²SCAN", "program": "our DFT code", "energy_above_hull_meV_per_atom": 0, "magnetic_order": "antiferromagnetic", "kind_of_order_is_decided_in_this_method": false}, "notes_on_the_results": {"notes": ["Part of Al 3p lies far down, among the s bands, which pull its lower mark down to −13.1 eV, and can pull its centre too, which comes out at −7.12 eV, so neither is given as a value.", "Part of Pu 6d lies far down, among the s bands, which pull its lower mark down to −12.9 eV, and can pull its centre too, which comes out at −5.18 eV, so neither is given as a value.", "The remaining notes are on the crystal's structure and ground state.", "The ground state's moments on plutonium are the spins alone, without the orbital moments that spin–orbit coupling brings. The real moments on plutonium, and their order, may be quite different, or they may vanish.", "The ground state's band edges weren't searched for again with spin–orbit coupling, so its gap with that may be too wide."]}, "run_times": {"this_property": ["Our DFT code, r²SCAN single point with density of states (40 atoms, 45 k-points, 180-point k-mesh for the density of states, spin-polarised): 9.3 min on 16 vCPUs (Intel Xeon)."]}}